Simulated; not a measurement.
{"material": "amorphous In₂Ti₂O₇ on GaN", "family": "amorphous insulators on GaN and silicon carbide", "design": {"channel": "GaN", "host": "Ti", "guest": "In", "share": 0.5, "nitrogen": 0}, "what": "one periodic stack of amorphous In₂Ti₂O₇ and GaN(0001), with two interfaces", "formula": "Ga120In20Ti20H18N120O79", "method": "Quenched from the melt with the learned potential PET-MAD, and partly relaxed in r²SCAN with the channel's inner planes held. The barriers use this stack's line-up, HSE06 edges for the channel, and dielectric-dependent PBE0 edges for the vibrating glass. The channel is two mirrored halves, whose backs are capped with hydrogen and face each other across a gap.", "check_against_measurements": {"summary": "Barriers for holes were compared with 18 photoemission values from three groups, mostly of simple oxides on GaN. A change of insulator within one group's values was 0.63 eV off, against 1.03 eV for predicting no change, but among the metal oxides alone it was hardly better than predicting no change. Barriers for electrons failed the same check (1.6 eV off, no better than no change), and oxynitrides, the interface's own dipole and the other properties are unchecked.", "properties": {"barrier for holes": {"bar": "missed, with an error in a change of 0.63 eV, where 0.5 was allowed and predicting no change gives 1.03", "least_change_taken_as_resolved": "0.65 eV"}}, "failed": {"barrier for electrons": "an error in a change of 1.63 eV, against a bar of 0.50 and 1.60 for predicting no change"}}, "known_limit": "Against 12 measured cases on GaN and SiC, ten of this method's conduction edges were within about 0.8 eV, as often high as low. MgO's was about 3 eV too low, and that of an oxide of Al and Ti 1.5 eV too high. So a change in the barrier for electrons between insulators was no better than predicting none.", "caveats": ["By our own rule, a cell is partly crystallised if its cations' strongest Bragg peak is over half a perfect crystal's. Glassy ones have 0.15 to 0.4 of it, and some lie between.", "The hybrid's gaps of these glasses can miss those of real films by about 2 eV either way. Silica's is 9.9 eV against a measured 8.9 (Afanas'ev and Stesmans, 2000), and MgO's barriers on GaN are 2.3 eV for holes and 0.1 for electrons, against a measured 1.2 and 2.8 (Supardan and colleagues, 2019)."], "against_photoemission": "This very pair wasn't compared. In the check's TiO₂ on GaN, the insulator's conduction edge over the channel's valence edge is 0.53 eV above one group's measured value, and the barrier for holes is 0.34 eV above one group's measured value. This design may miss by another amount.", "quench_ps": 13.8, "partly_crystallised": false, "strongest_bragg_peak_of_the_cations": 0.229, "barriers_ev": {"electrons": -0.054, "holes": 1.3}, "r2scan_gap_at_one_k_point_ev": 2.151, "largest_force_left_ev_angstrom": 0.054, "structure_from_learned_potential": {"lattice_angstrom": [[9.567, 5.524, 0.0], [-9.567, 5.524, 0.0], [0.0, 0.0, 45.492]], "sites_fractional": [["Ga", 0.0004, 0.4995, 0.615], ["Ga", 0.167, 0.8316, 0.6159], ["Ga", 0.0026, 0.0005, 0.6152], ["Ga", 0.1631, 0.3321, 0.6172], ["Ga", 0.3379, 0.6674, 0.6154], ["Ga", 0.3313, 0.1694, 0.6188], ["Ga", 0.4987, 0.4996, 0.6159], ["Ga", 0.6654, 0.8341, 0.617], ["Ga", 0.4977, 0.9975, 0.6173], ["Ga", 0.6603, 0.3316, 0.6177], ["Ga", 0.8323, 0.6674, 0.6144], ["Ga", 0.8289, 0.1707, 0.6196], ["N", 0.1694, 0.6655, 0.6016], ["N", 0.332, 0.0031, 0.6039], ["N", 0.1678, 0.1688, 0.6025], ["N", 0.3301, 0.4959, 0.6026], ["N", 0.5027, 0.8363, 0.6015], ["N", 0.496, 0.3324, 0.6025], ["N", 0.6649, 0.6669, 0.6021], ["N", 0.8336, 0.0038, 0.6044], ["N", 0.6623, 0.1664, 0.6032], ["N", 0.829, 0.4965, 0.6027], ["N", 0.0015, 0.8338, 0.6013], ["N", 0.9973, 0.3308, 0.6029], ["Ga", 0.1673, 0.6666, 0.5593], ["Ga", 0.3335, 0.0011, 0.5604], ["Ga", 0.1677, 0.1674, 0.5598], ["Ga", 0.3326, 0.4991, 0.5597], ["Ga", 0.5007, 0.8342, 0.5594], ["Ga", 0.4994, 0.3328, 0.5599], ["Ga", 0.6661, 0.6669, 0.5594], ["Ga", 0.833, 0.001, 0.5606], ["Ga", 0.6663, 0.1666, 0.5604], ["Ga", 0.8321, 0.4987, 0.5597], ["Ga", 0.0007, 0.8336, 0.5591], ["Ga", 0.9994, 0.3322, 0.56], ["N", 0.0, 0.5, 0.5456], ["N", 0.1667, 0.8333, 0.5456], ["N", 0.0, 0.0, 0.5456], ["N", 0.1667, 0.3333, 0.5456], ["N", 0.3333, 0.6667, 0.5456], ["N", 0.3333, 0.1667, 0.5456], ["N", 0.5, 0.5, 0.5456], ["N", 0.6667, 0.8333, 0.5456], ["N", 0.5, 0.0, 0.5456], ["N", 0.6667, 0.3333, 0.5456], ["N", 0.8333, 0.6667, 0.5456], ["N", 0.8333, 0.1667, 0.5456], ["Ga", 0.0, 0.5, 0.5026], ["Ga", 0.1667, 0.8333, 0.5026], ["Ga", 0.0, 0.0, 0.5026], ["Ga", 0.1667, 0.3333, 0.5026], ["Ga", 0.3333, 0.6667, 0.5026], ["Ga", 0.3333, 0.1667, 0.5026], ["Ga", 0.5, 0.5, 0.5026], ["Ga", 0.6667, 0.8333, 0.5026], ["Ga", 0.5, 0.0, 0.5026], ["Ga", 0.6667, 0.3333, 0.5026], ["Ga", 0.8333, 0.6667, 0.5026], ["Ga", 0.8333, 0.1667, 0.5026], ["N", 0.1667, 0.6667, 0.4885], ["N", 0.3333, 1.0, 0.4885], ["N", 0.1667, 0.1667, 0.4885], ["N", 0.3333, 0.5, 0.4885], ["N", 0.5, 0.8333, 0.4885], ["N", 0.5, 0.3333, 0.4885], ["N", 0.6667, 0.6667, 0.4885], ["N", 0.8333, 1.0, 0.4885], ["N", 0.6667, 0.1667, 0.4885], ["N", 0.8333, 0.5, 0.4885], ["N", 0.0, 0.8333, 0.4885], ["N", 1.0, 0.3333, 0.4885], ["Ga", 0.1667, 0.6667, 0.4455], ["Ga", 0.3333, 1.0, 0.4455], ["Ga", 0.1667, 0.1667, 0.4455], ["Ga", 0.3333, 0.5, 0.4455], ["Ga", 0.5, 0.8333, 0.4455], ["Ga", 0.5, 0.3333, 0.4455], ["Ga", 0.6667, 0.6667, 0.4455], ["Ga", 0.8333, 1.0, 0.4455], ["Ga", 0.6667, 0.1667, 0.4455], ["Ga", 0.8333, 0.5, 0.4455], ["Ga", 0.0, 0.8333, 0.4455], ["Ga", 1.0, 0.3333, 0.4455], ["N", 0.0, 0.5, 0.4314], ["N", 0.1667, 0.8333, 0.4314], ["N", 0.0, 0.0, 0.4314], ["N", 0.1667, 0.3333, 0.4314], ["N", 0.3333, 0.6667, 0.4314], ["N", 0.3333, 0.1667, 0.4314], ["N", 0.5, 0.5, 0.4314], ["N", 0.6667, 0.8333, 0.4314], ["N", 0.5, 0.0, 0.4314], ["N", 0.6667, 0.3333, 0.4314], ["N", 0.8333, 0.6667, 0.4314], ["N", 0.8333, 0.1667, 0.4314], ["Ga", 0.0, 0.5, 0.3884], ["Ga", 0.1667, 0.8333, 0.3884], ["Ga", 0.0, 0.0, 0.3884], ["Ga", 0.1667, 0.3333, 0.3884], ["Ga", 0.3333, 0.6667, 0.3884], ["Ga", 0.3333, 0.1667, 0.3884], ["Ga", 0.5, 0.5, 0.3884], ["Ga", 0.6667, 0.8333, 0.3884], ["Ga", 0.5, 0.0, 0.3884], ["Ga", 0.6667, 0.3333, 0.3884], ["Ga", 0.8333, 0.6667, 0.3884], ["Ga", 0.8333, 0.1667, 0.3884], ["N", 0.1667, 0.6667, 0.3743], ["N", 0.3333, 1.0, 0.3743], ["N", 0.1667, 0.1667, 0.3743], ["N", 0.3333, 0.5, 0.3743], ["N", 0.5, 0.8333, 0.3743], ["N", 0.5, 0.3333, 0.3743], ["N", 0.6667, 0.6667, 0.3743], ["N", 0.8333, 1.0, 0.3743], ["N", 0.6667, 0.1667, 0.3743], ["N", 0.8333, 0.5, 0.3743], ["N", 0.0, 0.8333, 0.3743], ["N", 1.0, 0.3333, 0.3743], ["H", 0.3333, 1.0, 0.3519], ["H", 0.1667, 0.1667, 0.3519], ["H", 0.3333, 0.5, 0.3519], ["H", 0.5, 0.8333, 0.3519], ["H", 0.6667, 0.6667, 0.3519], ["H", 0.6667, 0.1667, 0.3519], ["H", 0.8333, 0.5, 0.3519], ["H", 0.0, 0.8333, 0.3519], ["H", 1.0, 0.3333, 0.3519], ["Ga", 0.0003, 0.4993, 0.0], ["Ga", 0.166, 0.8361, 0.9969], ["Ga", 0.0027, 0.0007, 0.0006], ["Ga", 0.1665, 0.3308, 0.0002], ["Ga", 0.3337, 0.6681, 0.0025], ["Ga", 0.3356, 0.1705, 0.0013], ["Ga", 0.5018, 0.5001, 0.9998], ["Ga", 0.6679, 0.8341, 0.0008], ["Ga", 0.4988, 0.0, 0.9992], ["Ga", 0.6684, 0.3352, 0.0], ["Ga", 0.8347, 0.6668, 0.9972], ["Ga", 0.8347, 0.1688, 0.001], ["N", 0.1663, 0.6707, 0.0135], ["N", 0.3323, 0.0004, 0.0132], ["N", 0.1671, 0.1674, 0.015], ["N", 0.3342, 0.4998, 0.0142], ["N", 0.5004, 0.8352, 0.0143], ["N", 0.5036, 0.3364, 0.0147], ["N", 0.6678, 0.6668, 0.0138], ["N", 0.8348, 0.001, 0.0143], ["N", 0.665, 0.1662, 0.0138], ["N", 0.8354, 0.5005, 0.0138], ["N", 0.001, 0.8325, 0.0132], ["N", 0.002, 0.3337, 0.0146], ["Ga", 0.166, 0.6678, 0.0566], ["Ga", 0.3327, 0.9994, 0.0564], ["Ga", 0.1665, 0.1668, 0.0573], ["Ga", 0.3337, 0.4995, 0.0571], ["Ga", 0.5006, 0.8342, 0.0572], ["Ga", 0.5009, 0.334, 0.0572], ["Ga", 0.6674, 0.6664, 0.0565], ["Ga", 0.8338, 0.0002, 0.057], ["Ga", 0.6662, 0.1667, 0.0567], ["Ga", 0.8337, 0.5005, 0.0565], ["Ga", 0.0002, 0.8325, 0.0562], ["Ga", 0.0005, 0.3336, 0.0571], ["N", 0.0, 0.5, 0.0712], ["N", 0.1667, 0.8333, 0.0712], ["N", 0.0, 0.0, 0.0712], ["N", 0.1667, 0.3333, 0.0712], ["N", 0.3333, 0.6667, 0.0712], ["N", 0.3333, 0.1667, 0.0712], ["N", 0.5, 0.5, 0.0712], ["N", 0.6667, 0.8333, 0.0712], ["N", 0.5, 0.0, 0.0712], ["N", 0.6667, 0.3333, 0.0712], ["N", 0.8333, 0.6667, 0.0712], ["N", 0.8333, 0.1667, 0.0712], ["Ga", 0.0, 0.5, 0.1142], ["Ga", 0.1667, 0.8333, 0.1142], ["Ga", 0.0, 0.0, 0.1142], ["Ga", 0.1667, 0.3333, 0.1142], ["Ga", 0.3333, 0.6667, 0.1142], ["Ga", 0.3333, 0.1667, 0.1142], ["Ga", 0.5, 0.5, 0.1142], ["Ga", 0.6667, 0.8333, 0.1142], ["Ga", 0.5, 0.0, 0.1142], ["Ga", 0.6667, 0.3333, 0.1142], ["Ga", 0.8333, 0.6667, 0.1142], ["Ga", 0.8333, 0.1667, 0.1142], ["N", 0.1667, 0.6667, 0.1283], ["N", 0.3333, 1.0, 0.1283], ["N", 0.1667, 0.1667, 0.1283], ["N", 0.3333, 0.5, 0.1283], ["N", 0.5, 0.8333, 0.1283], ["N", 0.5, 0.3333, 0.1283], ["N", 0.6667, 0.6667, 0.1283], ["N", 0.8333, 1.0, 0.1283], ["N", 0.6667, 0.1667, 0.1283], ["N", 0.8333, 0.5, 0.1283], ["N", 0.0, 0.8333, 0.1283], ["N", 1.0, 0.3333, 0.1283], ["Ga", 0.1667, 0.6667, 0.1713], ["Ga", 0.3333, 1.0, 0.1713], ["Ga", 0.1667, 0.1667, 0.1713], ["Ga", 0.3333, 0.5, 0.1713], ["Ga", 0.5, 0.8333, 0.1713], ["Ga", 0.5, 0.3333, 0.1713], ["Ga", 0.6667, 0.6667, 0.1713], ["Ga", 0.8333, 1.0, 0.1713], ["Ga", 0.6667, 0.1667, 0.1713], ["Ga", 0.8333, 0.5, 0.1713], ["Ga", 0.0, 0.8333, 0.1713], ["Ga", 1.0, 0.3333, 0.1713], ["N", 0.0, 0.5, 0.1853], ["N", 0.1667, 0.8333, 0.1853], ["N", 0.0, 0.0, 0.1853], ["N", 0.1667, 0.3333, 0.1853], ["N", 0.3333, 0.6667, 0.1853], ["N", 0.3333, 0.1667, 0.1853], ["N", 0.5, 0.5, 0.1853], ["N", 0.6667, 0.8333, 0.1853], ["N", 0.5, 0.0, 0.1853], ["N", 0.6667, 0.3333, 0.1853], ["N", 0.8333, 0.6667, 0.1853], ["N", 0.8333, 0.1667, 0.1853], ["Ga", 0.0, 0.5, 0.2284], ["Ga", 0.1667, 0.8333, 0.2284], ["Ga", 0.0, 0.0, 0.2284], ["Ga", 0.1667, 0.3333, 0.2284], ["Ga", 0.3333, 0.6667, 0.2284], ["Ga", 0.3333, 0.1667, 0.2284], ["Ga", 0.5, 0.5, 0.2284], ["Ga", 0.6667, 0.8333, 0.2284], ["Ga", 0.5, 0.0, 0.2284], ["Ga", 0.6667, 0.3333, 0.2284], ["Ga", 0.8333, 0.6667, 0.2284], ["Ga", 0.8333, 0.1667, 0.2284], ["N", 0.1667, 0.6667, 0.2424], ["N", 0.3333, 1.0, 0.2424], ["N", 0.1667, 0.1667, 0.2424], ["N", 0.3333, 0.5, 0.2424], ["N", 0.5, 0.8333, 0.2424], ["N", 0.5, 0.3333, 0.2424], ["N", 0.6667, 0.6667, 0.2424], ["N", 0.8333, 1.0, 0.2424], ["N", 0.6667, 0.1667, 0.2424], ["N", 0.8333, 0.5, 0.2424], ["N", 0.0, 0.8333, 0.2424], ["N", 1.0, 0.3333, 0.2424], ["H", 0.3333, 1.0, 0.2649], ["H", 0.1667, 0.1667, 0.2649], ["H", 0.3333, 0.5, 0.2649], ["H", 0.5, 0.8333, 0.2649], ["H", 0.6667, 0.6667, 0.2649], ["H", 0.6667, 0.1667, 0.2649], ["H", 0.8333, 0.5, 0.2649], ["H", 0.0, 0.8333, 0.2649], ["H", 1.0, 0.3333, 0.2649], ["O", 0.6905, 0.7209, 0.7054], ["O", 0.6103, 0.3134, 0.6577], ["O", 0.7236, 0.7451, 0.7968], ["In", 0.1306, 0.7436, 0.8026], ["O", 0.1732, 0.6108, 0.9096], ["Ti", 0.0444, 0.4671, 0.8328], ["O", 0.837, 0.6598, 0.9579], ["O", 0.6792, 0.6732, 0.9085], ["In", 0.3339, 0.6095, 0.8784], ["O", 0.1332, 0.6639, 0.7063], ["O", 0.4775, 0.9151, 0.8559], ["O", 0.9862, 0.7802, 0.8945], ["In", 0.837, 0.0063, 0.9395], ["O", 0.8306, 0.1694, 0.9606], ["In", 0.6078, 0.137, 0.6847], ["O", 0.5294, 0.6518, 0.7558], ["In", 0.0074, 0.6105, 0.8882], ["O", 0.1781, 0.8516, 0.9552], ["Ti", 0.6516, 0.0065, 0.872], ["O", 0.9992, 0.8335, 0.8002], ["Ti", 0.0055, 0.6695, 0.732], ["O", 0.3652, 0.1135, 0.7662], ["O", 0.4798, 0.7176, 0.8068], ["O", 0.5454, 0.2669, 0.7119], ["O", 0.1643, 0.796, 0.6554], ["O", 0.3325, 0.6653, 0.9607], ["O", 0.8722, 0.2017, 0.7664], ["In", 0.4702, 0.2122, 0.8099], ["O", 0.138, 0.306, 0.6586], ["O", 0.4935, 0.9999, 0.9581], ["O", 0.311, 0.9644, 0.8978], ["O", 0.4988, 0.4795, 0.7115], ["O", 0.9998, 0.5085, 0.6552], ["O", 0.2371, 0.4027, 0.7664], ["Ti", 0.7299, 0.3343, 0.8683], ["In", 0.8672, 0.86, 0.6826], ["In", 0.5206, 0.6753, 0.935], ["O", 0.9565, 0.0737, 0.7022], ["O", 0.6651, 0.841, 0.9603], ["O", 0.3578, 0.3147, 0.8022], ["In", 0.2438, 0.2095, 0.763], ["O", 0.3253, 0.486, 0.9153], ["Ti", 0.3972, 0.1641, 0.8919], ["O", 0.1676, 0.8011, 0.7567], ["O", 0.767, 0.691, 0.8478], ["O", 0.593, 0.1928, 0.8933], ["In", 0.3352, 0.4963, 0.8093], ["Ti", 0.7661, 0.1598, 0.8044], ["O", 0.2045, 0.4684, 0.8469], ["In", 0.7169, 0.3414, 0.7453], ["Ti", 0.6413, 0.603, 0.7395], ["Ti", 0.6329, 0.7436, 0.8344], ["O", 0.9281, 0.5083, 0.7583], ["O", 0.4631, 0.7855, 0.9053], ["In", 0.3378, 0.8411, 0.9317], ["In", 0.6633, 0.1691, 0.938], ["O", 0.4866, 0.595, 0.8509], ["O", 0.4755, 0.8963, 0.7634], ["In", 0.931, 0.3587, 0.6889], ["Ti", 0.5302, 0.659, 0.6791], ["O", 0.7137, 0.8823, 0.8632], ["In", 0.2921, 0.4653, 0.722], ["Ti", 0.8202, 0.7857, 0.8851], ["O", 0.3214, 0.1987, 0.6608], ["Ti", 0.8948, 0.088, 0.74], ["Ti", 0.3291, 0.3172, 0.9349], ["Ti", 0.484, 0.3343, 0.6828], ["O", 0.7589, 0.9202, 0.7503], ["O", 0.9999, 0.7944, 0.7032], ["O", 0.1815, 0.7244, 0.8555], ["O", 0.2336, 0.1537, 0.9093], ["O", 0.8548, 0.7202, 0.7493], ["O", 0.3915, 0.9643, 0.713], ["O", 0.0337, 0.0072, 0.6555], ["O", 0.7288, 0.1641, 0.8471], ["O", 0.6701, 0.3347, 0.9592], ["O", 0.0246, 0.0575, 0.7619], ["In", 0.0464, 0.4129, 0.7663], ["O", 0.6549, 0.4735, 0.7677], ["O", 0.6535, 0.376, 0.8368], ["O", 0.2485, 0.2481, 0.7141], ["O", 0.8717, 0.5189, 0.7039], ["O", 0.7614, 0.2123, 0.7173], ["O", 0.504, 0.5, 0.6572], ["O", 0.7849, 0.4757, 0.8962], ["O", 0.6736, 0.8162, 0.6575], ["O", 0.9504, 0.5714, 0.8208], ["O", 0.0075, 0.0111, 0.9604], ["O", 0.3048, 0.9345, 0.8143], ["Ti", 0.8944, 0.8583, 0.7756], ["O", 0.8615, 0.6886, 0.6542], ["In", 0.7676, 0.5672, 0.8099], ["Ti", 0.1373, 0.1707, 0.6797], ["O", 0.3847, 0.6766, 0.6541], ["O", 0.3368, 0.2083, 0.9623], ["O", 0.4063, 0.6668, 0.7064], ["O", 0.0352, 0.4901, 0.9606], ["O", 0.4823, 0.3433, 0.9103], ["Ti", 0.1839, 0.5069, 0.9425], ["In", 0.0919, 0.9449, 0.927], ["In", 0.3254, 0.7935, 0.6829], ["O", 0.7007, 0.9747, 0.8038], ["O", 0.7215, 0.0586, 0.9084], ["O", 0.6473, 0.2136, 0.788], ["O", 0.1711, 0.571, 0.7978], ["O", 0.9182, 0.9574, 0.9035], ["O", 0.9335, 0.4127, 0.8668], ["In", 0.6825, 0.501, 0.9336], ["O", 0.381, 0.1316, 0.8528], ["O", 0.4838, 0.976, 0.6575], ["Ti", 0.3158, 0.9137, 0.8537], ["O", 0.9554, 0.307, 0.8135], ["Ti", 0.3506, 0.949, 0.751], ["Ti", 0.9933, 0.6623, 0.6741], ["Ti", 0.5816, 0.8274, 0.7757], ["O", 0.187, 0.3482, 0.9589], ["O", 0.0718, 0.3721, 0.7206], ["O", 0.5015, 0.4983, 0.9584], ["O", 0.8046, 0.1965, 0.6588]]}, "structure_after_r2scan": {"lattice_angstrom": [[9.567, 5.524, 0.0], [-9.567, 5.524, 0.0], [0.0, 0.0, 45.492]], "sites_fractional": [["Ga", 0.0008, 0.5, 0.615], ["Ga", 0.1675, 0.8318, 0.6159], ["Ga", 0.0033, 0.0007, 0.6153], ["Ga", 0.163, 0.332, 0.6172], ["Ga", 0.338, 0.6666, 0.6155], ["Ga", 0.3318, 0.1698, 0.6185], ["Ga", 0.4995, 0.4999, 0.6158], ["Ga", 0.6657, 0.8342, 0.6172], ["Ga", 0.498, 0.9972, 0.6171], ["Ga", 0.6609, 0.3317, 0.6174], ["Ga", 0.8332, 0.6677, 0.6146], ["Ga", 0.8291, 0.1707, 0.6194], ["N", 0.17, 0.6658, 0.6017], ["N", 0.3324, 0.0034, 0.6039], ["N", 0.1681, 0.1692, 0.6026], ["N", 0.3306, 0.4955, 0.6027], ["N", 0.5027, 0.8356, 0.6017], ["N", 0.4964, 0.3328, 0.6025], ["N", 0.6656, 0.6673, 0.6023], ["N", 0.834, 0.0036, 0.6045], ["N", 0.6626, 0.1664, 0.6031], ["N", 0.8296, 0.4971, 0.6027], ["N", 0.0022, 0.8342, 0.6015], ["N", 0.9977, 0.3312, 0.603], ["Ga", 0.1674, 0.6667, 0.5593], ["Ga", 0.3336, 0.0012, 0.5603], ["Ga", 0.1677, 0.1676, 0.5598], ["Ga", 0.3326, 0.499, 0.5597], ["Ga", 0.5008, 0.8341, 0.5594], ["Ga", 0.4993, 0.3329, 0.5598], ["Ga", 0.6663, 0.667, 0.5595], ["Ga", 0.833, 0.0009, 0.5606], ["Ga", 0.6662, 0.1666, 0.5603], ["Ga", 0.8322, 0.4989, 0.5597], ["Ga", 0.0008, 0.8337, 0.5591], ["Ga", 0.9995, 0.3323, 0.56], ["N", 0.0, 0.5, 0.5456], ["N", 0.1667, 0.8333, 0.5456], ["N", 0.0, 0.0, 0.5456], ["N", 0.1667, 0.3333, 0.5456], ["N", 0.3333, 0.6667, 0.5456], ["N", 0.3333, 0.1667, 0.5456], ["N", 0.5, 0.5, 0.5456], ["N", 0.6667, 0.8333, 0.5456], ["N", 0.5, 0.0, 0.5456], ["N", 0.6667, 0.3333, 0.5456], ["N", 0.8333, 0.6667, 0.5456], ["N", 0.8333, 0.1667, 0.5456], ["Ga", 0.0, 0.5, 0.5026], ["Ga", 0.1667, 0.8333, 0.5026], ["Ga", 0.0, 0.0, 0.5026], ["Ga", 0.1667, 0.3333, 0.5026], ["Ga", 0.3333, 0.6667, 0.5026], ["Ga", 0.3333, 0.1667, 0.5026], ["Ga", 0.5, 0.5, 0.5026], ["Ga", 0.6667, 0.8333, 0.5026], ["Ga", 0.5, 0.0, 0.5026], ["Ga", 0.6667, 0.3333, 0.5026], ["Ga", 0.8333, 0.6667, 0.5026], ["Ga", 0.8333, 0.1667, 0.5026], ["N", 0.1667, 0.6667, 0.4885], ["N", 0.3333, 1.0, 0.4885], ["N", 0.1667, 0.1667, 0.4885], ["N", 0.3333, 0.5, 0.4885], ["N", 0.5, 0.8333, 0.4885], ["N", 0.5, 0.3333, 0.4885], ["N", 0.6667, 0.6667, 0.4885], ["N", 0.8333, 1.0, 0.4885], ["N", 0.6667, 0.1667, 0.4885], ["N", 0.8333, 0.5, 0.4885], ["N", 0.0, 0.8333, 0.4885], ["N", 1.0, 0.3333, 0.4885], ["Ga", 0.1667, 0.6667, 0.4455], ["Ga", 0.3333, 1.0, 0.4455], ["Ga", 0.1667, 0.1667, 0.4455], ["Ga", 0.3333, 0.5, 0.4455], ["Ga", 0.5, 0.8333, 0.4455], ["Ga", 0.5, 0.3333, 0.4455], ["Ga", 0.6667, 0.6667, 0.4455], ["Ga", 0.8333, 1.0, 0.4455], ["Ga", 0.6667, 0.1667, 0.4455], ["Ga", 0.8333, 0.5, 0.4455], ["Ga", 0.0, 0.8333, 0.4455], ["Ga", 1.0, 0.3333, 0.4455], ["N", 0.0, 0.5, 0.4314], ["N", 0.1667, 0.8333, 0.4314], ["N", 0.0, 0.0, 0.4314], ["N", 0.1667, 0.3333, 0.4314], ["N", 0.3333, 0.6667, 0.4314], ["N", 0.3333, 0.1667, 0.4314], ["N", 0.5, 0.5, 0.4314], ["N", 0.6667, 0.8333, 0.4314], ["N", 0.5, 0.0, 0.4314], ["N", 0.6667, 0.3333, 0.4314], ["N", 0.8333, 0.6667, 0.4314], ["N", 0.8333, 0.1667, 0.4314], ["Ga", 0.0, 0.5, 0.3884], ["Ga", 0.1667, 0.8333, 0.3884], ["Ga", 0.0, 0.0, 0.3884], ["Ga", 0.1667, 0.3333, 0.3884], ["Ga", 0.3333, 0.6667, 0.3884], ["Ga", 0.3333, 0.1667, 0.3884], ["Ga", 0.5, 0.5, 0.3884], ["Ga", 0.6667, 0.8333, 0.3884], ["Ga", 0.5, 0.0, 0.3884], ["Ga", 0.6667, 0.3333, 0.3884], ["Ga", 0.8333, 0.6667, 0.3884], ["Ga", 0.8333, 0.1667, 0.3884], ["N", 0.1667, 0.6667, 0.3743], ["N", 0.3333, 1.0, 0.3743], ["N", 0.1667, 0.1667, 0.3743], ["N", 0.3333, 0.5, 0.3743], ["N", 0.5, 0.8333, 0.3743], ["N", 0.5, 0.3333, 0.3743], ["N", 0.6667, 0.6667, 0.3743], ["N", 0.8333, 1.0, 0.3743], ["N", 0.6667, 0.1667, 0.3743], ["N", 0.8333, 0.5, 0.3743], ["N", 0.0, 0.8333, 0.3743], ["N", 1.0, 0.3333, 0.3743], ["H", 0.3333, 1.0, 0.3519], ["H", 0.1667, 0.1667, 0.3519], ["H", 0.3333, 0.5, 0.3519], ["H", 0.5, 0.8333, 0.3519], ["H", 0.6667, 0.6667, 0.3519], ["H", 0.6667, 0.1667, 0.3519], ["H", 0.8333, 0.5, 0.3519], ["H", 0.0, 0.8333, 0.3519], ["H", 1.0, 0.3333, 0.3519], ["Ga", 0.0006, 0.4989, 0.0003], ["Ga", 0.1664, 0.8354, 0.9972], ["Ga", 0.0024, 0.9998, 0.0008], ["Ga", 0.1667, 0.3304, 0.0007], ["Ga", 0.3332, 0.6667, 0.0026], ["Ga", 0.3355, 0.1697, 0.0016], ["Ga", 0.5019, 0.4992, 0.0002], ["Ga", 0.6679, 0.8333, 0.001], ["Ga", 0.499, 0.9995, 0.9992], ["Ga", 0.6685, 0.3341, 0.0001], ["Ga", 0.8346, 0.6657, 0.9976], ["Ga", 0.8346, 0.1678, 0.0008], ["N", 0.1666, 0.67, 0.0136], ["N", 0.3328, 0.9999, 0.0133], ["N", 0.1669, 0.1666, 0.0151], ["N", 0.3344, 0.4992, 0.0144], ["N", 0.5002, 0.8344, 0.0143], ["N", 0.5039, 0.3355, 0.0148], ["N", 0.668, 0.6662, 0.0139], ["N", 0.8348, 0.0005, 0.0143], ["N", 0.6655, 0.1654, 0.0138], ["N", 0.8355, 0.4995, 0.0138], ["N", 0.0013, 0.8319, 0.0133], ["N", 0.0017, 0.3328, 0.0146], ["Ga", 0.166, 0.6677, 0.0567], ["Ga", 0.3328, 0.9993, 0.0565], ["Ga", 0.1664, 0.1667, 0.0575], ["Ga", 0.3337, 0.4995, 0.0572], ["Ga", 0.5005, 0.8342, 0.0572], ["Ga", 0.501, 0.334, 0.0573], ["Ga", 0.6674, 0.6664, 0.0567], ["Ga", 0.8338, 0.0002, 0.0571], ["Ga", 0.6662, 0.1666, 0.0568], ["Ga", 0.8336, 0.5003, 0.0566], ["Ga", 0.0002, 0.8325, 0.0563], ["Ga", 0.0003, 0.3334, 0.0572], ["N", 0.0, 0.5, 0.0712], ["N", 0.1667, 0.8333, 0.0712], ["N", 0.0, 0.0, 0.0712], ["N", 0.1667, 0.3333, 0.0712], ["N", 0.3333, 0.6667, 0.0712], ["N", 0.3333, 0.1667, 0.0712], ["N", 0.5, 0.5, 0.0712], ["N", 0.6667, 0.8333, 0.0712], ["N", 0.5, 0.0, 0.0712], ["N", 0.6667, 0.3333, 0.0712], ["N", 0.8333, 0.6667, 0.0712], ["N", 0.8333, 0.1667, 0.0712], ["Ga", 0.0, 0.5, 0.1142], ["Ga", 0.1667, 0.8333, 0.1142], ["Ga", 0.0, 0.0, 0.1142], ["Ga", 0.1667, 0.3333, 0.1142], ["Ga", 0.3333, 0.6667, 0.1142], ["Ga", 0.3333, 0.1667, 0.1142], ["Ga", 0.5, 0.5, 0.1142], ["Ga", 0.6667, 0.8333, 0.1142], ["Ga", 0.5, 0.0, 0.1142], ["Ga", 0.6667, 0.3333, 0.1142], ["Ga", 0.8333, 0.6667, 0.1142], ["Ga", 0.8333, 0.1667, 0.1142], ["N", 0.1667, 0.6667, 0.1283], ["N", 0.3333, 1.0, 0.1283], ["N", 0.1667, 0.1667, 0.1283], ["N", 0.3333, 0.5, 0.1283], ["N", 0.5, 0.8333, 0.1283], ["N", 0.5, 0.3333, 0.1283], ["N", 0.6667, 0.6667, 0.1283], ["N", 0.8333, 1.0, 0.1283], ["N", 0.6667, 0.1667, 0.1283], ["N", 0.8333, 0.5, 0.1283], ["N", 0.0, 0.8333, 0.1283], ["N", 1.0, 0.3333, 0.1283], ["Ga", 0.1667, 0.6667, 0.1713], ["Ga", 0.3333, 1.0, 0.1713], ["Ga", 0.1667, 0.1667, 0.1713], ["Ga", 0.3333, 0.5, 0.1713], ["Ga", 0.5, 0.8333, 0.1713], ["Ga", 0.5, 0.3333, 0.1713], ["Ga", 0.6667, 0.6667, 0.1713], ["Ga", 0.8333, 1.0, 0.1713], ["Ga", 0.6667, 0.1667, 0.1713], ["Ga", 0.8333, 0.5, 0.1713], ["Ga", 0.0, 0.8333, 0.1713], ["Ga", 1.0, 0.3333, 0.1713], ["N", 0.0, 0.5, 0.1853], ["N", 0.1667, 0.8333, 0.1853], ["N", 0.0, 0.0, 0.1853], ["N", 0.1667, 0.3333, 0.1853], ["N", 0.3333, 0.6667, 0.1853], ["N", 0.3333, 0.1667, 0.1853], ["N", 0.5, 0.5, 0.1853], ["N", 0.6667, 0.8333, 0.1853], ["N", 0.5, 0.0, 0.1853], ["N", 0.6667, 0.3333, 0.1853], ["N", 0.8333, 0.6667, 0.1853], ["N", 0.8333, 0.1667, 0.1853], ["Ga", 0.0, 0.5, 0.2284], ["Ga", 0.1667, 0.8333, 0.2284], ["Ga", 0.0, 0.0, 0.2284], ["Ga", 0.1667, 0.3333, 0.2284], ["Ga", 0.3333, 0.6667, 0.2284], ["Ga", 0.3333, 0.1667, 0.2284], ["Ga", 0.5, 0.5, 0.2284], ["Ga", 0.6667, 0.8333, 0.2284], ["Ga", 0.5, 0.0, 0.2284], ["Ga", 0.6667, 0.3333, 0.2284], ["Ga", 0.8333, 0.6667, 0.2284], ["Ga", 0.8333, 0.1667, 0.2284], ["N", 0.1667, 0.6667, 0.2424], ["N", 0.3333, 1.0, 0.2424], ["N", 0.1667, 0.1667, 0.2424], ["N", 0.3333, 0.5, 0.2424], ["N", 0.5, 0.8333, 0.2424], ["N", 0.5, 0.3333, 0.2424], ["N", 0.6667, 0.6667, 0.2424], ["N", 0.8333, 1.0, 0.2424], ["N", 0.6667, 0.1667, 0.2424], ["N", 0.8333, 0.5, 0.2424], ["N", 0.0, 0.8333, 0.2424], ["N", 1.0, 0.3333, 0.2424], ["H", 0.3333, 1.0, 0.2649], ["H", 0.1667, 0.1667, 0.2649], ["H", 0.3333, 0.5, 0.2649], ["H", 0.5, 0.8333, 0.2649], ["H", 0.6667, 0.6667, 0.2649], ["H", 0.6667, 0.1667, 0.2649], ["H", 0.8333, 0.5, 0.2649], ["H", 0.0, 0.8333, 0.2649], ["H", 1.0, 0.3333, 0.2649], ["O", 0.6932, 0.7186, 0.7053], ["O", 0.6109, 0.3128, 0.6574], ["O", 0.7312, 0.7442, 0.7979], ["In", 0.1394, 0.7563, 0.8032], ["O", 0.1728, 0.6063, 0.9089], ["Ti", 0.0461, 0.4739, 0.8314], ["O", 0.837, 0.6572, 0.9583], ["O", 0.681, 0.6724, 0.909], ["In", 0.3358, 0.6019, 0.8787], ["O", 0.1351, 0.666, 0.7062], ["O", 0.4799, 0.9146, 0.8572], ["O", 0.9887, 0.7795, 0.896], ["In", 0.8338, 0.0019, 0.939], ["O", 0.8288, 0.1658, 0.9603], ["In", 0.6101, 0.1383, 0.6842], ["O", 0.5347, 0.6529, 0.7565], ["In", 0.0086, 0.6106, 0.888], ["O", 0.1798, 0.8503, 0.9556], ["Ti", 0.659, 0.0062, 0.8703], ["O", 0.0171, 0.8558, 0.8007], ["Ti", 0.0042, 0.6676, 0.7321], ["O", 0.3619, 0.1083, 0.7646], ["O", 0.4863, 0.7138, 0.8078], ["O", 0.5476, 0.2687, 0.7116], ["O", 0.1662, 0.7985, 0.6556], ["O", 0.3297, 0.6608, 0.9608], ["O", 0.8728, 0.2031, 0.7662], ["In", 0.4575, 0.1925, 0.8094], ["O", 0.1386, 0.3074, 0.6588], ["O", 0.4946, 0.9984, 0.9581], ["O", 0.3169, 0.9666, 0.8986], ["O", 0.4977, 0.4793, 0.7118], ["O", 0.0014, 0.5098, 0.6553], ["O", 0.2394, 0.4049, 0.7665], ["Ti", 0.7306, 0.3339, 0.8678], ["In", 0.8687, 0.8607, 0.6826], ["In", 0.5199, 0.6709, 0.9357], ["O", 0.9579, 0.0734, 0.7024], ["O", 0.6645, 0.8381, 0.9606], ["O", 0.357, 0.3081, 0.8019], ["In", 0.2438, 0.2091, 0.7623], ["O", 0.322, 0.4794, 0.9156], ["Ti", 0.3989, 0.1668, 0.893], ["O", 0.1699, 0.7987, 0.7567], ["O", 0.7704, 0.6833, 0.8488], ["O", 0.5955, 0.1969, 0.8934], ["In", 0.3379, 0.4923, 0.8093], ["Ti", 0.7673, 0.1628, 0.8035], ["O", 0.2061, 0.473, 0.846], ["In", 0.7157, 0.3381, 0.745], ["Ti", 0.6435, 0.603, 0.7394], ["Ti", 0.6354, 0.7306, 0.8354], ["O", 0.9242, 0.5046, 0.758], ["O", 0.4607, 0.7767, 0.9058], ["In", 0.339, 0.8376, 0.9319], ["In", 0.6632, 0.1672, 0.9373], ["O", 0.4863, 0.5815, 0.8514], ["O", 0.4733, 0.8921, 0.7648], ["In", 0.9343, 0.3583, 0.6885], ["Ti", 0.5317, 0.6591, 0.6792], ["O", 0.7142, 0.875, 0.8628], ["In", 0.2935, 0.467, 0.7219], ["Ti", 0.8231, 0.7835, 0.8857], ["O", 0.3227, 0.2006, 0.6605], ["Ti", 0.8935, 0.0873, 0.7398], ["Ti", 0.3264, 0.3144, 0.9355], ["Ti", 0.486, 0.336, 0.6823], ["O", 0.7589, 0.9194, 0.7507], ["O", 0.9993, 0.7935, 0.7035], ["O", 0.1808, 0.7358, 0.8549], ["O", 0.2324, 0.1531, 0.9097], ["O", 0.8608, 0.7209, 0.7508], ["O", 0.3984, 0.9634, 0.7128], ["O", 0.035, 0.0084, 0.6556], ["O", 0.7331, 0.1664, 0.8467], ["O", 0.6694, 0.3314, 0.9593], ["O", 0.0244, 0.0605, 0.7618], ["In", 0.0489, 0.4165, 0.7662], ["O", 0.6546, 0.472, 0.7669], ["O", 0.6536, 0.3722, 0.8363], ["O", 0.247, 0.2483, 0.7141], ["O", 0.8739, 0.5199, 0.7038], ["O", 0.7629, 0.2109, 0.7171], ["O", 0.5064, 0.5005, 0.6573], ["O", 0.7872, 0.4746, 0.8963], ["O", 0.6736, 0.8167, 0.6578], ["O", 0.9544, 0.5797, 0.8196], ["O", 0.0041, 0.0072, 0.9606], ["O", 0.3201, 0.9513, 0.8152], ["Ti", 0.9002, 0.8617, 0.7765], ["O", 0.8628, 0.6899, 0.6544], ["In", 0.7646, 0.5581, 0.8088], ["Ti", 0.1396, 0.1716, 0.6795], ["O", 0.383, 0.6729, 0.6543], ["O", 0.3342, 0.2031, 0.9626], ["O", 0.4115, 0.6701, 0.7069], ["O", 0.0348, 0.4892, 0.9608], ["O", 0.4821, 0.3436, 0.9113], ["Ti", 0.1806, 0.5026, 0.9423], ["In", 0.0931, 0.9448, 0.9277], ["In", 0.3273, 0.7932, 0.6826], ["O", 0.7025, 0.9782, 0.8039], ["O", 0.7192, 0.0547, 0.9073], ["O", 0.6445, 0.2117, 0.7875], ["O", 0.1736, 0.5786, 0.7974], ["O", 0.9189, 0.9572, 0.9032], ["O", 0.935, 0.4173, 0.8654], ["In", 0.6843, 0.4988, 0.9337], ["O", 0.3804, 0.1342, 0.8541], ["O", 0.4856, 0.9757, 0.6573], ["Ti", 0.3211, 0.9197, 0.8552], ["O", 0.9565, 0.3132, 0.8125], ["Ti", 0.3513, 0.9457, 0.7503], ["Ti", 0.9956, 0.6639, 0.6741], ["Ti", 0.5844, 0.8283, 0.7767], ["O", 0.1865, 0.3468, 0.9595], ["O", 0.0742, 0.3749, 0.7207], ["O", 0.5011, 0.4951, 0.9588], ["O", 0.8061, 0.1972, 0.6586]]}, "definitions": "The barrier for holes is the channel's valence edge less the insulator's, and that for electrons is the insulator's conduction edge less the channel's. By our own rule, the glass's valence edge passes over one filled level for every 20 anions, which in oxides usually puts it 0.2 to 0.7 eV under the highest, and with nitrogen can put it further. Its conduction edge passes over up to as many empty levels that are spread over fewer than ten atoms.", "run_times": ["r²SCAN and HSE06 on the channel's crystal (4 atoms): 11 s on 16 vCPUs (Intel Xeon).", "melt, quench and vibrations of the glass with PET-MAD, 6 runs (110 atoms): 2,303 to 4,123 s each on 4 vCPUs (AMD EPYC).", "r²SCAN relaxation of the glass in the DFT code, 6 runs (110 atoms): 194 to 642 s each on 16 vCPUs (AMD EPYC).", "levels of the glass in the DFT code, once with HSE06 and twice with dielectric-dependent PBE0, 6 runs (110 atoms): 297 to 494 s each on 16 vCPUs (AMD EPYC).", "melt and quench of the insulator on the channel with PET-MAD, 10 runs (287 atoms): 981 to 1,920 s each on 16 vCPUs (AMD EPYC, Intel Xeon).", "r²SCAN relaxation of the stack in the DFT code, 10 runs (377 atoms): 489 to 1,010 s each on 16 vCPUs (Intel Xeon)."]}